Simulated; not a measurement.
{"formula": "Tl2LaBiSe4", "space_group": "P2/m", "property": "spin–orbit splittings at the band edges", "method": {"name": "r²SCAN with spin–orbit coupling", "program": "dft", "known_error": "In our tests on 11 semiconductors with no atom heavier than tellurium, r²SCAN's split-off energies were typically 5% under the measured ones (in Carrier and Wei, arXiv:cond-mat/0403409), while its gaps are usually too narrow, and its spin splittings have had only one test against measurement (Sakano et al., arXiv:1205.3005)."}, "notes": ["The bands, and so the gap, were made self-consistent with spin–orbit coupling, with no atom moved.", "The crystal has an inversion, which with time reversal keeps every level twofold, so no band's spins are split.", "Coordinates of k are in the reciprocal axes of the conventional cell.", "The remaining notes are on the crystal's structure and ground state.", "The ground state's two gaps alone don't show whether spin–orbit coupling has inverted the bands.", "Without spin–orbit coupling, the gap in r²SCAN+rVV10 of a compound of Pb, Bi or Po can be far wider than the real one, as it is in PbTe and Bi₂Te₃.", "With spin–orbit coupling a gap in r²SCAN+rVV10 is usually too narrow, unless the bands are inverted, so it needn't be nearer the real one than the gap without."], "caution": "Some of these results are doubtful; see the notes after them.", "values": {"r²SCAN_gap_without_the_coupling_eV": 0.81, "r²SCAN_gap_with_the_coupling_eV": 0.18, "valence_top_at": "zone-boundary point k = (0, 0, 0.5)", "conduction_bottom_at": "Γ", "valence_spin_splitting_meV": 0, "valence_spin_splitting_coefficient_α_eV_Å": 0, "conduction_spin_splitting_meV": 0, "conduction_spin_splitting_coefficient_α_eV_Å": 0}, "structure": {"cell": {"a": 7.473, "b": 4.319, "c": 7.995, "beta": 108.27}, "sites": [["Tl", "1a", 0, 0, 0], ["Tl", "1e", 0.5, 0.5, 0], ["La", "1f", 0, 0.5, 0.5], ["Bi", "1g", 0.5, 0, 0.5], ["Se", "2m", 0.2426, 0, 0.7166], ["Se", "2n", 0.2646, 0.5, 0.2834]], "relaxed_in": "r²SCAN+rVV10", "starting_structure": "a calculated one from the Alexandria database"}, "ground_state": {"method": "r²SCAN+rVV10", "program": "dft", "energy_above_hull_meV_per_atom": 8, "magnetic_order": "none"}, "notes_on_the_results": {"notes": ["In so narrow a gap the coupling may have inverted the bands, which this calculation doesn't check.", "Without the coupling, the conduction edge at Γ has three levels within 1.19 eV. With it, the second pair of levels there lies 1.17 eV higher than the first, and the third 2.00 eV higher. The closest fit to one threefold level has a split-off energy of 1.36 eV. That doesn't count as a value, since levels so far apart may be unrelated, and fit by chance.", "Without the coupling, the valence edge isn't a threefold level that lies clear of the other bands, so it gets no split-off energy."]}, "run_times": {"this_property": ["r²SCAN single point, 2 runs (8 atoms): 7 s (36 k-points) and 23 s (168 k-points) on 4 vCPUs.", "r²SCAN single point with band energies (8 atoms, 100 k-points, bands at 145 k-points): 7 s on 16 vCPUs (AMD EPYC).", "r²SCAN single point with band energies (8 atoms, 100 k-points, bands at 26 k-points): 9 s on 4 vCPUs (AMD EPYC).", "r²SCAN+SOC single point with band energies (8 atoms, 60 k-points, with a search for the band edges over many further k-points): 14 s on 16 vCPUs (Intel Xeon).", "Together these used 8.2 vCPU-minutes."]}}